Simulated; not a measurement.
{"material": "amorphous Si₈₈Ca₁₂ oxynitride with 59% N", "family": "silicate glasses and oxynitrides", "design": {"base": "Si", "second": "Ca", "second_percent": 12, "third": null, "third_percent": 0, "fourth": null, "fourth_percent": 0, "nitrogen": 59}, "nominal_atomic_percent": {"Ca": 4.89, "N": 34.94, "O": 24.28, "Si": 35.89}, "method": "One cell of this glass, which learned potentials quenched from the melt and DFT then relaxed. One cell's values scatter about the glass's. Springs kept the hot anions from pairing. So fast a quench leaves more disorder than a real glass has, and the composition may really crystallise or unmix. VASP then calculated the cells in r²SCAN+rVV10 at one k-point, without spin. A cell counts as relaxed if no force is over 0.15 eV/Å. A learned potential proposes how the ions follow a strain or a field, and directions in which it slides are pinned. That can leave one cell's modulus a fifth too high. The moduli are Voigt's averages, an upper bound. Neighbours are counted within 1.32 times the cation's usual distance to its three nearest anions, and their means are over the cations. The mean bond length averages each kind of bond's median. The formation energy is from the elements' crystals and molecules, whose runs had their own cutoff and k-meshes, with no correction. The electrons' responses are plain r²SCAN's. The spectrum is of independent electrons on a finer mesh, with the empty bands raised by HSE06's shift. Tauc's line is fitted where α is 30,000 to 200,000 per cm, and no gap is given where it ends well below the cells' lowest transitions. The index is at 633 nm, from ε∞ in a finite field, with that spectrum's dispersion.", "check_against_measurements": {"summary": "Against measurements on dense films and bulk glasses of oxides and oxynitrides, this method's mean error, and its root-mean-square error in a change, were: density 1% low and 5% (45 cases); Young's modulus 18% low and 21% (29 cases); index 1% high and 3% (34 cases); dielectric constant κ 3% low and 37% (76 cases); Tauc gap 13% low and 23% (31 cases, and 1 with no value). Over amorphous materials of all sorts, they were 1% high and 2% for 50 bond lengths, and 1% high and 13% for 53 coordination numbers. No formation energy or thermal conductivity was compared.", "properties": {"density": {"bar": "met", "least_change_taken_as_resolved": "12%"}, "Young's modulus": {"bar": "missed, with an error in a change of 21% (23% among films), against a bar of 11% and 64% for predicting no change", "least_change_taken_as_resolved": "26%"}, "refractive index": {"bar": "missed, with an error in a change of 4.1% among films, against a bar of 3.5% and 19% for predicting no change", "least_change_taken_as_resolved": "7%"}, "dielectric constant κ": {"bar": "missed, with an error in a change of 37% (45% among films), against a bar of 15% and 90% for predicting no change", "least_change_taken_as_resolved": "45%"}, "Tauc gap": {"bar": "missed, with an error in a change of 23%, against a bar of 9% and 39% for predicting no change", "least_change_taken_as_resolved": "26%"}, "mean bond length": {"bar": "missed, with an error in a change of 2.7% among films, against a bar of 2% and 22% for predicting no change", "least_change_taken_as_resolved": "4%"}, "mean coordination number": {"bar": "missed, with an error in a change of 13% (15% among films), against a bar of 10% and 69% for predicting no change", "least_change_taken_as_resolved": "17%"}}}, "atoms_in_the_cell": {"Ca": 5, "N": 34, "O": 24, "Si": 35}, "density_g_per_cm3": 2.807, "youngs_modulus_gpa": 142.355, "mean_coordination": 4.225, "mean_bond_length_angstrom": 1.829, "formation_energy_ev_per_atom": -1.832, "static_dielectric_constant": 7.684, "refractive_index": 1.824, "tauc_gap_ev": 4.804, "bulk_modulus_gpa": 105.117, "shear_modulus_gpa": 55.856, "electronic_dielectric_constant": 3.248, "hse06_gap_between_levels_at_gamma_ev": 4.485, "failures": [], "structure_from_the_learned_potential": {"cubic_cell_side_angstrom": 10.665, "positions_angstrom": {"Ca": [[3.84, 4.189, 9.257], [2.465, 4.835, 2.337], [7.259, 1.512, 5.611], [3.776, 0.816, 7.892], [0.811, 6.178, 5.231]], "N": [[7.26, 1.329, 1.31], [8.397, 0.599, 3.744], [3.202, 2.606, 4.772], [1.212, 7.438, 9.053], [7.129, 7.794, 4.695], [4.666, 3.826, 7.068], [1.63, 0.642, 0.777], [2.675, 5.921, 0.204], [5.642, 5.33, 4.954], [6.597, 8.638, 7.503], [6.626, 9.536, 2.469], [0.411, 2.04, 4.171], [10.365, 9.695, 9.943], [4.725, 7.608, 6.049], [4.099, 7.166, 8.909], [1.836, 8.718, 2.381], [2.9, 5.377, 5.546], [8.374, 5.66, 4.606], [1.681, 0.446, 6.094], [6.542, 6.422, 2.385], [3.035, 9.256, 7.519], [10.055, 7.691, 4.057], [6.538, 6.144, 7.646], [1.913, 8.433, 4.9], [8.983, 7.856, 9.029], [3.694, 2.681, 1.832], [4.532, 0.504, 0.868], [4.885, 8.12, 0.805], [5.276, 5.402, 0.064], [6.442, 3.535, 1.867], [1.713, 3.118, 6.641], [0.302, 9.238, 7.18], [5.329, 1.26, 3.395], [0.223, 10.302, 3.373]], "O": [[3.677, 6.82, 3.532], [10.098, 3.38, 8.508], [0.501, 4.636, 3.501], [5.197, 9.942, 9.32], [0.667, 0.958, 8.545], [9.701, 0.72, 6.067], [9.32, 3.126, 2.245], [4.278, 9.293, 3.608], [7.447, 3.897, 6.56], [7.793, 10.218, 9.471], [3.19, 2.137, 9.75], [6.258, 0.772, 7.542], [5.987, 10.125, 5.203], [8.417, 3.675, 10.638], [0.177, 4.857, 10.541], [7.597, 8.064, 0.438], [8.991, 3.198, 4.747], [1.568, 4.93, 8.442], [8.976, 9.955, 1.224], [8.951, 7.278, 6.574], [2.956, 9.259, 10.192], [10.296, 1.988, 10.623], [2.667, 0.584, 3.217], [10.162, 4.777, 6.499]], "Si": [[0.59, 8.709, 3.684], [10.558, 8.508, 8.705], [7.946, 0.013, 2.222], [0.258, 0.282, 7.109], [1.558, 10.477, 2.288], [5.611, 1.803, 1.724], [6.833, 6.182, 4.075], [1.336, 5.877, 9.836], [3.693, 1.835, 3.355], [1.881, 9.367, 6.345], [8.709, 9.161, 10.404], [6.556, 10.194, 8.477], [0.379, 0.585, 10.17], [6.109, 8.598, 5.751], [4.181, 6.282, 5.057], [3.268, 3.832, 6.049], [0.573, 3.982, 7.541], [1.677, 1.968, 5.31], [3.152, 1.523, 0.58], [4.452, 9.646, 0.088], [8.735, 4.451, 5.701], [8.761, 7.327, 4.948], [7.901, 7.363, 7.824], [7.971, 2.882, 1.361], [10.196, 3.365, 3.583], [9.947, 0.692, 4.313], [5.567, 10.236, 3.59], [9.953, 3.5, 10.124], [6.024, 4.758, 6.63], [4.214, 6.709, 10.613], [5.253, 7.331, 7.69], [6.105, 5.095, 1.406], [6.453, 8.06, 1.569], [2.747, 8.307, 8.851], [3.016, 8.342, 3.544]]}}, "structure_relaxed_by_dft": {"cubic_cell_side_angstrom": 10.653, "positions_angstrom": {"Ca": [[3.871, 4.174, 9.267], [2.454, 4.831, 2.304], [7.213, 1.529, 5.591], [3.759, 0.822, 7.881], [0.826, 6.147, 5.195]], "N": [[7.264, 1.323, 1.303], [8.374, 0.59, 3.744], [3.205, 2.593, 4.779], [1.215, 7.426, 9.041], [7.124, 7.791, 4.694], [4.675, 3.802, 7.071], [1.626, 0.655, 0.777], [2.681, 5.899, 0.198], [5.644, 5.321, 4.964], [6.602, 8.633, 7.5], [6.611, 9.533, 2.459], [0.403, 2.044, 4.169], [10.349, 9.696, 9.926], [4.728, 7.6, 6.052], [4.095, 7.157, 8.908], [1.836, 8.719, 2.384], [2.902, 5.369, 5.566], [8.374, 5.655, 4.594], [1.662, 0.431, 6.08], [6.53, 6.428, 2.388], [3.032, 9.246, 7.502], [10.06, 7.674, 4.066], [6.534, 6.13, 7.669], [1.915, 8.409, 4.893], [8.972, 7.848, 9.03], [3.694, 2.682, 1.825], [4.529, 0.51, 0.859], [4.866, 8.114, 0.814], [5.283, 5.402, 0.062], [6.435, 3.533, 1.865], [1.719, 3.098, 6.642], [0.293, 9.227, 7.174], [5.329, 1.262, 3.391], [0.22, 10.299, 3.381]], "O": [[3.675, 6.799, 3.53], [10.07, 3.399, 8.491], [0.51, 4.631, 3.485], [5.187, 9.923, 9.305], [0.668, 0.966, 8.53], [9.671, 0.738, 6.071], [9.317, 3.139, 2.215], [4.284, 9.273, 3.632], [7.454, 3.888, 6.556], [7.784, 10.229, 9.467], [3.191, 2.128, 9.732], [6.234, 0.778, 7.53], [5.975, 10.124, 5.213], [8.383, 3.675, 10.606], [0.169, 4.861, 10.529], [7.564, 8.067, 0.42], [8.958, 3.188, 4.71], [1.585, 4.906, 8.444], [8.98, 9.915, 1.24], [8.942, 7.268, 6.574], [2.943, 9.258, 10.172], [10.282, 1.998, 10.606], [2.661, 0.598, 3.214], [10.167, 4.751, 6.469]], "Si": [[0.588, 8.706, 3.685], [10.549, 8.495, 8.7], [7.943, 0.003, 2.216], [0.243, 0.278, 7.099], [1.549, 10.473, 2.288], [5.615, 1.797, 1.712], [6.827, 6.176, 4.076], [1.342, 5.871, 9.822], [3.697, 1.843, 3.353], [1.869, 9.343, 6.335], [8.696, 9.154, 10.391], [6.548, 10.186, 8.467], [0.382, 0.593, 10.154], [6.103, 8.592, 5.75], [4.178, 6.271, 5.064], [3.272, 3.819, 6.056], [0.584, 3.97, 7.533], [1.675, 1.953, 5.301], [3.15, 1.529, 0.583], [4.44, 9.639, 0.088], [8.732, 4.438, 5.677], [8.756, 7.321, 4.946], [7.893, 7.343, 7.828], [7.956, 2.879, 1.35], [10.187, 3.359, 3.563], [9.923, 0.7, 4.313], [5.565, 10.23, 3.592], [9.926, 3.51, 10.107], [6.026, 4.745, 6.643], [4.21, 6.701, 10.611], [5.249, 7.322, 7.693], [6.104, 5.096, 1.406], [6.435, 8.057, 1.569], [2.749, 8.3, 8.832], [3.019, 8.328, 3.539]]}}, "run_times": ["melt and quench on the learned potential PET-MAD-S 1.6 (with VASP's single points, to correct its pressure), 6 runs (98 to 103 atoms): 3,725 to 4,752 s each on 4 vCPUs (Intel Xeon).", "r²SCAN+rVV10 relaxation in VASP, 6 runs (98 to 103 atoms): 321 to 1,601 s each on 16 vCPUs (AMD EPYC, Intel Xeon).", "r²SCAN response to a field in VASP, 4 runs (98 to 103 atoms): 726 to 1,509 s each on 16 vCPUs (AMD EPYC, Intel Xeon).", "r²SCAN+rVV10 force constants in VASP, 4 runs (98 to 103 atoms): 583 to 774 s each on 16 vCPUs (AMD EPYC, Intel Xeon).", "r²SCAN+rVV10 elastic constants in VASP, 6 runs (98 to 103 atoms): 575 to 914 s each on 16 vCPUs (AMD EPYC, Intel Xeon).", "HSE06 levels in VASP, 4 runs (98 to 103 atoms): 116 to 191 s each on 16 vCPUs (AMD EPYC).", "r²SCAN optical spectrum in VASP, 4 runs (98 to 103 atoms): 421 to 649 s each on 16 vCPUs (AMD EPYC, Intel Xeon)."]}